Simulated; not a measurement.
{"formula": "Sr2NiRhO6", "space_group": "P2_1/c", "property": "band gap", "method": {"name": "HSE06, without phonons or spin–orbit coupling", "program": "dft", "known_error": "In our tests on 44 magnetic insulators of 3d metals, HSE06 missed the measured gap, mostly an edge of absorption, by 0.7 eV on average, and was usually too wide."}, "notes": ["Whether the gap is direct is judged in the zone of the magnetic cell, which is twice as large as the crystal's primitive cell and folds its bands.", "An atomic sphere holds only a third to three quarters of a 4d or 5d ion's spin.", "The remaining notes are on the crystal's structure and ground state.", "r²SCAN+U can choose the wrong magnetic order, or give one to a crystal that really has none."], "caution": "Some of these results are doubtful; see the notes after them.", "structure": {"cell": {"a": 5.553, "b": 5.524, "c": 9.6, "beta": 125.27}, "sites": [["Sr", "4e", 0.2522, 0.0183, 0.7498], ["Ni", "2a", 0, 0, 0], ["Rh", "2d", 0.5, 0, 0.5], ["O", "4e", 0.2106, 0.0028, 0.2565], ["O", "4e", 0.2566, 0.7187, 0.0247], ["O", "4e", 0.3067, 0.2298, 0.0238]], "relaxed_in": "r²SCAN+U (U = 2.4 eV on Ni)", "starting_structure": "a calculated one from the Alexandria database"}, "values": {"band_gap_eV": 1.28, "gap_type": "indirect", "least_direct_gap_eV": 1.34, "sizes_of_the_largest_moments_within_atomic_spheres_μB": {"Ni": 1.69, "Rh": 1.34, "O": 0.22}}, "ground_state": {"method": "r²SCAN+U", "program": "dft", "energy_above_hull_meV_per_atom": 0, "band_gap_eV": 0.61, "magnetic_order": "antiferromagnetic"}, "notes_on_the_results": {"notes": ["HSE06 can hold up moments and open a false gap in a compound of a 4d or 5d metal that is really a metal, as many ruthenates and molybdates are.", "The remaining notes are on the crystal's structure and ground state.", "In its magnetic order, a distortion shifts atoms by up to 0.02 Å, which is averaged out in the structure that is given.", "The ground state leaves out spin–orbit coupling, which is strong on Rh, and can change or remove the moments, and with them the order and any gap."]}, "run_times": {"this_property": ["HSE06 single point with band energies (40 atoms, 16 k-points, bands at 10 k-points, spin-polarised): 3.5 min on 32 vCPUs (AMD EPYC)."]}}